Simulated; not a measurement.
{"film": "borosilicate glass with four B to 15 Si", "guest": "Tl", "method": "Plane-wave PAW DFT in our DFT code, at Γ, in fixed periodic cells with one added atom of the guest. Many starts were proposed by a learned potential, and r²SCAN found every structure here, with a cutoff of 330 eV, coarse grids and a held total spin. Energies are single points at those structures, with a free spin and the program's search for lower electronic states, in r²SCAN, r²SCAN+rVV10 and PBEsol at 570 eV, and in HSE06 and DD-PBE0 at 510 eV. (The cutoffs are smooth, and the program's warnings quote their upper ends, 10% higher.) Another method may prefer another site, spin or path than r²SCAN's. DD-PBE0 is PBE0 with 1/ε∞ of exact exchange, here 0.47. A full shell with a wide gap was tested for a magnetic state only in r²SCAN. There is no spin–orbit coupling, and no thermal or zero-point term. A cell's highest filled and lowest empty Kohn–Sham levels are given where they lie at the guest, shifted for its images, which can put them outside the gap.", "cells": "The film is modelled by 5 periodic cells, with no surface, which were chosen from 12 for a low energy and a wide gap. Each was built from chosen groups, with no dangling bond, by Wooten, Winer and Weaire's bond switching on our own rough springs, at a chosen 2.12 g/cm³, so its chemistry is assumed, and a deposited film has more defects. The learned potential PET-MAD-S 1.6 then relaxed each, with or without a brief anneal, and kept whichever of 40 or more local disturbances lowered it, and r²SCAN+rVV10 relaxed it to zero stress. This record uses 2 of them.", "check_against_measurements": "We found no measured energy of solution or charge level to check these against. Ten ions' bonds in silica, two silicate glasses and As₂Se₃ were a mean of 3.7% from those in X-ray absorption, and mostly too long, which missed our mark of 3%. The measured ions have compensating charges nearby, which these lack, and six are in a glass of another composition.", "known_errors": "Cells scatter by a median 0.14 eV, and in 10 trials another seed's first search moved the stablest energy by a mean of 0.15 eV (each about 6% of a typical one), and at worst by 0.65 eV. In cells four times as large, 9 energies at charge +1 moved by a mean of 0.02 eV (about 1%), 16 at +2 by 0.10 eV (2%), and 10 at higher charges by 0.25 eV (5%), and at worst by 0.53 eV. About a tenth of charged sites have a potential that is centred away from the guest, and can be further off. VASP's r²SCAN, at the same structures, differed from 21 energies of solution by a mean of 0.04 eV (1.5%). A search twice as hard found a site over 0.1 eV lower for 16 of 81 charges, and ended that much higher for 3. Real films have rarer and deeper sites, and other defects, than a few small cells do, and their density may differ.", "film_alone": {"atoms_in_a_cell": {"Si": 30, "B": 8, "O": 72}, "density_g_per_cm3": 2.11, "r²SCAN_permittivity_at_Γ_as_a_median_of_three_cells": {"static": 3.62, "optical": 2.11}, "gap_at_Γ_eV": {"r²SCAN": 6.36, "r²SCAN+rVV10": 6.22, "PBEsol": 5.68, "HSE06": 7.48, "DD-PBE0": 10.54}}, "definitions": "An energy of solution is that of moving one atom from its own crystal (hcp Tl, relaxed in each semilocal method on a dense mesh), or from the vacuum, to the lowest site found in a cell. Any electrons go to or from the middle of that method's gap. A real contact sets another Fermi level, and each eV higher adds the charge × 1 eV, so a negative energy needn't mean that the metal dissolves. A charge is the whole cell's, and needn't be the guest's oxidation state. Its images are corrected by Kumagai and Oba's scheme. Charges from 0 to +3 were tried. A learned potential relaxed over 100 starts in a cell, in its voids and its bonds, and at each charge r²SCAN relaxed the lowest few and some others. The guest replaces no atom, so a slow reaction with the film could end lower. A charge has values only if r²SCAN leaves no loose electron, hole or spin in the film in at least half of the cells, though the film's own bonds may take up or give a pair of electrons. A level under 0 or over the gap lies in a band. Two of the film's atoms count as bonded up to 0.33 Å over their covalent radii's sum, unless both are Si, Ge, B or P and they share two or more N, O or C neighbours. A bond is listed as broken or made only if their distance also changes by over 0.5 Å, and a metal's contacts with metals, Si or Ge aren't listed.", "stablest_charge_at_mid-gap": {"r²SCAN": "+1", "r²SCAN+rVV10": "+1", "PBEsol": "+1", "HSE06": "+1", "DD-PBE0": "+1"}, "its_mean_energy_of_solution_eV": {"from_its_crystal": {"r²SCAN": -0.07, "r²SCAN+rVV10": -0.2, "PBEsol": 0.21}, "from_the_free_atom": {"r²SCAN": -2.15, "r²SCAN+rVV10": -2.55, "PBEsol": -2.17, "HSE06": -2.17, "DD-PBE0": -2.5}}, "references'_moments_μB": {"the_free_atom": 1.0}, "mean_charge_levels_over_the_valence_edge_eV": {"r²SCAN": {"+3/+1": -1.49, "+1/0": 4.92}, "r²SCAN+rVV10": {"+3/+1": -1.49, "+1/0": 4.91}, "PBEsol": {"+3/+1": -1.52, "+1/0": 4.57}, "HSE06": {"+3/+1": -0.97, "+1/0": 5.82}, "DD-PBE0": {"+3/+1": 0.43, "+1/0": 7.77}}, "methods_agree_on": {"the_stablest_charge": true, "the_sign_from_its_crystal": false, "the_sign_from_the_free_atom": true}, "by_charge": {"0": {"mean_from_its_crystal_eV": {"r²SCAN": 1.67, "r²SCAN+rVV10": 1.6, "PBEsol": 1.94}, "mean_from_the_free_atom_eV": {"r²SCAN": -0.41, "r²SCAN+rVV10": -0.75, "PBEsol": -0.45, "HSE06": -0.09, "DD-PBE0": 0.01}, "r²SCAN_lowest_sites": {"cell 1": {"from_its_crystal_eV": 1.71, "film's_bonds_changed": "none", "neighbours_Å": "B 2.87", "guest's_Bader_charge_e": 0.42, "cell's_moment_μB": 1.0, "guest's_Hirshfeld_moment_μB": 0.47, "highest_filled_level": {"over_the_film's_valence_edge_eV": 4.53, "share_on_the_guest": 0.43}, "lowest_empty_level": {"over_the_film's_valence_edge_eV": 6.04, "share_on_the_guest": 0.62}, "atoms_within_3.6_Å_of_the_guest_xyz": "B -2.63 -1.08 -0.45; O -2.21 2.09 -0.62; O -2.69 -0.30 -1.62; O -0.98 -2.64 1.58; O 0.09 -3.16 -0.75; O -0.71 3.03 1.25; O -2.41 -2.45 -0.65; Si -1.27 -3.27 0.11; O -3.48 -0.66 0.59"}, "cell 2": {"from_its_crystal_eV": 1.63, "film's_bonds_changed": "none", "neighbours_Å": "none (the nearest is O at 2.85)", "guest's_Bader_charge_e": 0.28, "cell's_moment_μB": 1.0, "guest's_Hirshfeld_moment_μB": 0.57, "highest_filled_level": {"over_the_film's_valence_edge_eV": 4.74, "share_on_the_guest": 0.54}, "lowest_empty_level": {"over_the_film's_valence_edge_eV": 6.0, "share_on_the_guest": 0.59}, "atoms_within_3.6_Å_of_the_guest_xyz": "O -1.47 -2.34 0.67; B -0.24 -2.95 0.39; O 1.13 0.64 -2.73; O -1.06 -0.65 -3.24"}}}, "+1": {"mean_from_its_crystal_eV": {"r²SCAN": -0.07, "r²SCAN+rVV10": -0.2, "PBEsol": 0.21}, "mean_from_the_free_atom_eV": {"r²SCAN": -2.15, "r²SCAN+rVV10": -2.55, "PBEsol": -2.17, "HSE06": -2.17, "DD-PBE0": -2.5}, "r²SCAN_lowest_sites": {"cell 1": {"from_its_crystal_eV": 0.01, "charge_correction_in_that_eV": 0.44, "film's_bonds_changed": "none", "neighbours_Å": "none (the nearest is O at 2.76)", "guest's_Bader_charge_e": 0.88, "cell's_moment_μB": 0, "lowest_empty_level": {"over_the_film's_valence_edge_eV": 4.85, "share_on_the_guest": 0.58}, "atoms_within_3.6_Å_of_the_guest_xyz": "O 0.74 -2.62 0.49; O -0.88 2.64 0.98; O -2.72 1.23 -0.31; O 2.31 0.95 1.71; O -0.40 1.73 -2.53; O 2.10 1.46 -1.96; O -3.03 -1.25 -0.12; O 2.76 -1.58 1.11; B 2.10 -2.68 0.67; Si -2.16 2.72 -0.03; Si 1.02 1.18 -3.12; O 0.96 -0.41 -3.36"}, "cell 2": {"from_its_crystal_eV": -0.15, "charge_correction_in_that_eV": 0.43, "film's_bonds_changed": "none", "neighbours_Å": "none (the nearest is O at 2.82)", "guest's_Bader_charge_e": 0.89, "cell's_moment_μB": 0, "lowest_empty_level": {"over_the_film's_valence_edge_eV": 4.94, "share_on_the_guest": 0.56}, "atoms_within_3.6_Å_of_the_guest_xyz": "O 2.31 0.86 -1.36; O -1.56 0.40 -2.39; O 1.71 -1.92 1.62; O -0.67 3.10 0.23; O 1.12 -3.06 -0.54; O -2.72 -2.18 0.25; O -2.08 -2.10 -2.01"}}}, "+3": {"mean_from_its_crystal_eV": {"r²SCAN": 9.28, "r²SCAN+rVV10": 8.99, "PBEsol": 8.93}, "mean_from_the_free_atom_eV": {"r²SCAN": 7.2, "r²SCAN+rVV10": 6.64, "PBEsol": 6.55, "HSE06": 7.25, "DD-PBE0": 7.18}, "r²SCAN_lowest_sites": {"cell 1": {"from_its_crystal_eV": 8.54, "charge_correction_in_that_eV": 2.6, "film's_bonds_changed": "none", "neighbours_Å": "none (the nearest is O at 2.96)", "guest's_Bader_charge_e": 0.91, "cell's_moment_μB": 2.0, "atoms_within_3.6_Å_of_the_guest_xyz": "O 1.63 -2.19 -1.15; O -2.18 -0.88 -1.83; O -0.02 2.96 -0.73; O -1.87 1.59 -1.99; O -0.07 2.70 1.85; O -0.81 -3.05 -1.41; O 3.19 1.33 -0.01"}, "cell 2": {"from_its_crystal_eV": 10.02, "charge_correction_in_that_eV": 3.85, "film's_bonds_changed": "none", "neighbours_Å": "O 2.16, O 2.21, O 2.27, O 2.38, O 2.47, O 2.61", "guest's_Bader_charge_e": 1.76, "cell's_moment_μB": 0, "lowest_empty_level": {"over_the_film's_valence_edge_eV": -1.59, "share_on_the_guest": 0.42}, "atoms_within_3.6_Å_of_the_guest_xyz": "O -2.13 0.28 0.27; O 1.85 0.78 0.91; O 1.20 -1.54 -1.16; O -0.27 -2.22 0.82; O -1.27 0.11 -2.11; O 0.15 0.36 2.58; O -1.03 2.57 0.57; Si 0.95 -2.87 -0.15; Si -2.74 0.15 -1.34; Si -2.24 1.69 1.25; B 2.88 1.16 -0.01; Si 1.79 0.37 2.57; O 2.99 0.37 -1.10; Si 2.64 -0.97 -1.91"}}}}, "charges_with_no_value": {"+2": "In r²SCAN a hole lies in the film, or in a new bond between its anions, in most or all of the cells."}, "doubts": ["Some of these results are doubtful; see the notes after them."], "notes_on_the_results": {"doubts": ["At charge +3 in cell 1, in r²SCAN, r²SCAN+rVV10, PBEsol, HSE06 and DD-PBE0, a hole lies in the film, or in a new bond between its anions.", "At charge +3 in cell 1, the state in r²SCAN, r²SCAN+rVV10, PBEsol, HSE06 and DD-PBE0 has a moment of about 2 μB, but the structure was found with 0.", "At charge +3 in cell 1, the program questions the state or energy in HSE06 (gap_may_close).", "At charge +3 in cell 1, the program questions the state or energy in r²SCAN+rVV10, PBEsol, HSE06 and DD-PBE0 (unconfirmed_state).", "At charge +3, the cells' sites rank quite differently in HSE06 and DD-PBE0 than in r²SCAN, so the mean there is probably too high, and its levels unsure."]}, "run_times": ["the guest's starting places, by geometry alone, 2 runs: 8 to 12 s each on 4 vCPUs (AMD EPYC 9755).", "relaxations with a learned potential, and not DFT, 16 runs (111 atoms): 6 to 22 s each on one shared H100.", "relaxations at each charge, in r²SCAN at the searches' cutoff, in our DFT code, 2 runs (111 atoms): 121 to 132 s each on one H100.", "single points in r²SCAN, then r²SCAN+rVV10, then PBEsol, with the search for lower states, in our DFT code, 8 runs (110 to 111 atoms): 58 to 1,365 s each on 8 vCPUs (AMD EPYC, AMD EPYC 9755).", "single points in HSE06, then DD-PBE0, with the search for lower states, in our DFT code, 2 runs (110 atoms): 16 to 19 s each on one H200.", "single points in HSE06, then DD-PBE0, with the search for lower states, in our DFT code, 6 runs (111 atoms): 15 to 113 s each on one H100.", "relaxations of the film with the guest taken out, in r²SCAN at the searches' cutoff, in our DFT code, 2 runs (110 atoms): 321 to 341 s each on 4 vCPUs (AMD EPYC 9755).", "the free atom in r²SCAN, in our DFT code (1 atoms): 1,729 s on 8 vCPUs (Intel Xeon).", "the free atom in r²SCAN+rVV10, in our DFT code (1 atoms): 663 s on 8 vCPUs (AMD EPYC).", "the free atom in PBEsol, in our DFT code (1 atoms): 1,357 s on 8 vCPUs (Intel Xeon).", "the free atom in HSE06, in our DFT code (1 atoms): 475 s on 8 vCPUs (Intel Xeon).", "the free atom in DD-PBE0, in our DFT code (1 atoms): 623 s on 8 vCPUs (Intel Xeon).", "the guest's own crystal, relaxed in r²SCAN, in our DFT code (2 atoms): 27 s on 8 vCPUs (AMD EPYC).", "the guest's own crystal, relaxed in r²SCAN+rVV10, in our DFT code (2 atoms): 35 s on 8 vCPUs (Intel Xeon).", "the guest's own crystal, relaxed in PBEsol, in our DFT code (2 atoms): 21 s on 8 vCPUs (Intel Xeon)."]}